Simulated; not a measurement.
{"material": "amorphous SiO₂/largely crystalline HfO₂ with an oxide layer of 75% Lu and 25% Al", "family": "dipole layers between amorphous silica and largely crystalline hafnia", "design": {"dopant": "Al", "codopant": "Lu", "share": 75}, "added_cations_1e14_per_cm2": {"Al": 1.81, "Lu": 5.44}, "method": "Learned potentials made this structure. NEP89 quenched the two films, and PET-MAD relaxed them, and then, with every mass set to 25 u, melted the middle of the stack at 5000 K, held it at 3200 K for 4.5 ps, cooled it to 1400 K in 9 ps and then to 100 K, and relaxed it. r²SCAN at 500 eV (PAW, Γ point, dipole correction) then relaxed it for up to 12 steps, towards 0.12 eV/Å. Atoms tagged 0 stayed where the potentials put them, and those tagged 2 moved as one body. The undoped stacks' and crystalline oxides' values were calculated beforehand in the DFT code, with the same PAW files. A threshold shift is the vacuum step of a blank, which is the same stack with a layer of HfO₂, less this stack's.", "check_against_measurements": "This method missed its check: for six elements, differences between mean shifts were 0.32 V off, where 0.25 was allowed and predicting no change gives 0.44. That supports a large change's direction, and not its size. The other quantities are unchecked. Measured with Al alone, in other stacks: +40 mV for each 10¹⁴/cm² (Suarez-Segovia et al., IEEE Electron Device Letters), and +0.12 V for 0.56 nm of its oxide (Zheng et al., IEEE Transactions on Electron Devices, 2022). No measured shift was compared for Lu.", "limits": "There is no silicon channel, gate metal or fixed charge, and the layer was put at the interface by hand. The potentials have no explicit long-range electrostatics. PET-MAD's energies favour large dipoles more than r²SCAN's do, so it probably exaggerates differences between layers. The slab's free faces can set its gap. The melt's height is fixed by an assumed volume for each oxide, which the added thickness mostly repeats.", "note": "This is one small glass. Its step scatters from glass to glass by 0.6 to 1.2 V, depending on the layer, so only the mean of many is a prediction. A state's shares are as the DFT code divides it among the atoms, and another division would give other shares.", "zero_of_the_shifts": "The blank only adds HfO₂ to HfO₂, which should shift nothing, yet its vacuum step lies 0.26 ± 0.05 V from that of the stack with no layer, for an unknown cause. So the zero of these shifts is unsure by about that much, and those from the blank were mostly more negative than the measured ones. This layer's mean shift is negative from the blank and positive from the stack with no layer, so the calculation doesn't show which way it moves a threshold.", "threshold_shift_of_all_cells_V": {"mean": -0.116, "standard_error": 0.075, "cells": 128, "mean_from_the_stack_with_no_layer": 0.149}, "r2SCAN": {"vacuum_step_hafnia_less_silica_eV": -2.059, "slab_gap_eV": 3.705, "highest_filled_state_shares": {"O": 0.88, "Si": 0.0, "Hf": 0.01, "Lu": 0.1, "Al": 0.02}, "lowest_empty_state_shares": {"O": 0.39, "Si": 0.0, "Hf": 0.61, "Lu": 0.0, "Al": 0.0}, "threshold_shift_V": 0.441, "largest_force_left_eV_per_angstrom": 0.102, "dopants": {"Al": {"effective_coordination_number": 4.28, "oxygen_bond_angstrom": 1.793, "share_of_its_oxygens_on_Si": 0.56, "share_of_its_oxygens_on_Hf": 0.22}, "Lu": {"effective_coordination_number": 5.71, "oxygen_bond_angstrom": 2.237, "share_of_its_oxygens_on_Si": 0.59, "share_of_its_oxygens_on_Hf": 0.41}}, "Si_O_Si_bridges": 39, "oxygens_on_one_Si": 18, "O_O_bonds": 0}, "structure_from_the_learned_potentials": {"cell_angstrom": [10.5, 10.5, 29.0], "elements": "O O O O O O Si Si O Si Si O Si Si O O O Si O O O O O Si O Si O O O O O O Si O O Si Si Si O Si O O O O Si O O O Si O O Si Si Si O Si O O O Si O Si O O O Si O O O Si O O O Hf O Hf O O Hf O O O O O Hf Hf O O O O O O Hf O Hf O O O O Hf O O O O O O Hf Hf Hf Hf O O Hf O O O Hf Hf O O O Hf O O O Hf Hf Hf O Hf O O O Hf Hf O O Hf O O O O O Hf O O O O O Lu O O Al O O Lu O Lu O Al Lu Lu O Lu", "tags": "01001011010111000000111110000110010111011001010100001110001000111111111121122112221212221211211211112221111212112222212221212222212112111211211111111111111111111111", "positions_angstrom": [[6.141, 8.973, 7.462], [7.054, 4.28, 13.215], [9.391, 1.949, 9.222], [10.166, 5.298, 6.416], [1.0, 7.766, 10.001], [6.963, 2.756, 8.574], [8.355, 3.221, 9.336], [8.297, 1.124, 12.71], [1.742, 6.793, 5.644], [3.956, 9.917, 10.756], [8.683, 5.002, 7.022], [8.888, 0.374, 11.341], [6.614, 4.363, 14.8], [5.178, 1.015, 16.796], [5.403, 3.307, 6.617], [3.148, 7.397, 7.821], [1.824, 9.548, 8.145], [3.17, 6.574, 6.416], [3.683, 3.306, 8.594], [4.172, 9.455, 9.211], [4.042, 0.938, 11.169], [8.194, 3.569, 10.907], [2.41, 7.26, 12.074], [4.538, 4.25, 9.828], [4.888, 9.014, 11.752], [0.199, 6.823, 6.166], [8.494, 9.266, 6.738], [4.538, 7.1, 5.688], [6.724, 8.22, 5.167], [3.891, 2.863, 12.991], [2.092, 10.04, 14.154], [7.877, 6.436, 6.801], [0.592, 8.653, 8.732], [0.162, 8.674, 12.36], [10.077, 9.801, 9.215], [9.031, 0.419, 9.696], [1.406, 8.341, 11.456], [7.076, 7.48, 15.207], [7.638, 0.006, 8.976], [2.235, 8.699, 15.009], [4.894, 10.306, 18.008], [3.407, 5.007, 6.668], [8.854, 4.558, 8.595], [6.749, 8.235, 16.571], [5.357, 8.448, 6.105], [0.143, 5.435, 16.327], [4.016, 9.436, 6.447], [1.52, 3.099, 12.065], [8.147, 7.855, 5.956], [7.968, 3.675, 6.337], [6.979, 1.038, 6.629], [7.304, 10.127, 7.45], [2.911, 3.916, 12.234], [5.864, 7.893, 12.4], [3.69, 7.03, 17.899], [4.506, 4.257, 7.583], [0.11, 7.644, 7.568], [5.345, 5.358, 8.497], [6.895, 1.838, 12.307], [3.329, 9.028, 7.895], [9.567, 7.525, 5.188], [6.842, 2.643, 6.964], [3.364, 4.673, 10.862], [5.158, 3.846, 14.996], [10.218, 5.52, 13.636], [6.883, 3.406, 11.865], [2.01, 2.34, 14.533], [8.154, 10.458, 13.815], [5.675, 3.771, 10.849], [3.382, 6.609, 13.135], [7.468, 3.519, 15.926], [2.344, 9.685, 11.234], [10.322, 3.579, 23.831], [3.122, 9.011, 18.52], [10.283, 10.419, 16.372], [10.32, 10.269, 22.306], [5.07, 9.151, 22.019], [8.564, 5.08, 18.19], [4.958, 6.434, 19.611], [5.07, 6.429, 21.82], [5.071, 3.899, 22.01], [6.818, 3.58, 23.829], [6.727, 10.471, 20.096], [8.57, 9.154, 22.013], [5.095, 1.241, 19.752], [6.82, 5.018, 22.3], [10.322, 6.385, 23.771], [10.318, 1.136, 23.783], [5.126, 2.317, 17.838], [1.569, 9.149, 22.014], [8.529, 0.1, 18.237], [3.404, 2.491, 19.833], [1.569, 7.677, 23.403], [3.406, 10.467, 20.154], [3.378, 3.856, 18.293], [8.571, 3.904, 22.017], [1.678, 0.046, 18.279], [3.293, 7.448, 14.555], [10.332, 0.039, 20.084], [7.009, 9.268, 18.221], [5.078, 1.178, 21.822], [8.57, 6.432, 21.817], [3.317, 8.825, 23.833], [6.344, 8.243, 13.959], [3.34, 5.144, 20.14], [2.764, 9.193, 16.454], [6.977, 3.817, 18.075], [1.57, 2.43, 23.408], [8.438, 6.454, 19.658], [5.069, 7.678, 23.406], [8.665, 2.557, 17.883], [1.712, 2.54, 17.878], [10.322, 5.016, 22.3], [3.321, 6.383, 23.775], [1.574, 6.426, 21.817], [10.318, 8.826, 23.83], [3.32, 10.263, 22.305], [10.312, 9.542, 18.186], [6.819, 6.386, 23.774], [6.82, 8.827, 23.832], [8.571, 1.184, 21.822], [1.582, 1.482, 19.711], [1.572, 3.897, 22.013], [9.246, 2.148, 13.525], [3.321, 3.577, 23.83], [3.321, 5.015, 22.3], [8.569, 7.682, 23.402], [5.072, 2.432, 23.404], [3.323, 1.135, 23.774], [8.659, 1.514, 19.689], [1.566, 1.177, 21.825], [6.806, 5.297, 20.163], [6.848, 2.55, 19.711], [6.82, 10.27, 22.307], [10.393, 3.823, 17.623], [1.202, 8.017, 18.553], [4.905, 6.571, 12.605], [8.57, 2.431, 23.409], [4.006, 1.354, 15.755], [10.308, 5.784, 20.167], [6.824, 1.137, 23.782], [1.65, 5.063, 18.304], [5.197, 4.862, 18.226], [1.725, 6.478, 19.764], [3.057, 4.196, 16.277], [7.255, 7.781, 11.648], [10.383, 2.712, 15.971], [10.391, 2.654, 19.709], [6.467, 7.746, 19.395], [2.282, 6.155, 16.448], [6.727, 5.92, 15.269], [3.365, 7.789, 20.162], [10.135, 6.518, 15.002], [6.668, 0.621, 16.425], [8.856, 8.122, 18.56], [1.653, 1.0, 16.151], [2.803, 5.107, 13.406], [2.53, 1.128, 12.65], [8.692, 7.579, 14.848], [3.645, 3.059, 14.904], [0.25, 3.568, 13.877], [8.707, 8.623, 12.899], [0.96, 7.706, 15.304], [8.638, 1.387, 15.806]]}, "structure_after_r2SCAN": {"cell_angstrom": [10.5, 10.5, 29.0], "elements": "O O O O O O Si Si O Si Si O Si Si O O O Si O O O O O Si O Si O O O O O O Si O O Si Si Si O Si O O O O Si O O O Si O O Si Si Si O Si O O O Si O Si O O O Si O O O Si O O O Hf O Hf O O Hf O O O O O Hf Hf O O O O O O Hf O Hf O O O O Hf O O O O O O Hf Hf Hf Hf O O Hf O O O Hf Hf O O O Hf O O O Hf Hf Hf O Hf O O O Hf Hf O O Hf O O O O O Hf O O O O O Lu O O Al O O Lu O Lu O Al Lu Lu O Lu", "tags": "01001011010111000000111110000110010111011001010100001110001000111111111121122112221212221211211211112221111212112222212221212222212112111211211111111111111111111111", "positions_angstrom": [[6.141, 8.973, 7.462], [7.05, 4.34, 13.145], [9.391, 1.949, 9.222], [10.166, 5.298, 6.416], [0.951, 7.744, 9.993], [6.963, 2.756, 8.574], [8.354, 3.22, 9.325], [8.254, 1.135, 12.665], [1.742, 6.793, 5.644], [3.91, 9.938, 10.73], [8.683, 5.002, 7.022], [8.848, 0.361, 11.317], [6.579, 4.385, 14.715], [5.132, 1.066, 16.631], [5.403, 3.307, 6.617], [3.148, 7.397, 7.821], [1.824, 9.548, 8.145], [3.17, 6.574, 6.416], [3.683, 3.306, 8.594], [4.172, 9.455, 9.211], [3.997, 0.967, 11.105], [8.175, 3.568, 10.888], [2.39, 7.312, 12.009], [4.529, 4.289, 9.805], [4.796, 9.033, 11.751], [0.199, 6.823, 6.166], [8.494, 9.266, 6.738], [4.538, 7.1, 5.688], [6.724, 8.22, 5.167], [3.812, 2.935, 12.854], [2.046, 10.099, 14.015], [7.877, 6.436, 6.801], [0.592, 8.653, 8.732], [0.122, 8.7, 12.336], [10.077, 9.801, 9.215], [9.029, 0.419, 9.678], [1.357, 8.372, 11.421], [7.006, 7.487, 15.104], [7.638, 0.006, 8.976], [2.198, 8.754, 14.862], [4.87, 10.357, 17.846], [3.407, 5.007, 6.668], [8.854, 4.558, 8.595], [6.681, 8.275, 16.449], [5.357, 8.448, 6.105], [0.143, 5.434, 16.108], [4.016, 9.436, 6.447], [1.438, 3.216, 11.953], [8.147, 7.855, 5.956], [7.968, 3.675, 6.337], [6.979, 1.038, 6.629], [7.304, 10.127, 7.45], [2.836, 4.012, 12.141], [5.819, 7.902, 12.29], [3.652, 7.068, 17.74], [4.506, 4.257, 7.583], [0.11, 7.644, 7.568], [5.345, 5.358, 8.497], [6.848, 1.855, 12.283], [3.329, 9.028, 7.895], [9.567, 7.525, 5.188], [6.842, 2.643, 6.964], [3.337, 4.774, 10.791], [5.187, 3.703, 14.875], [10.137, 5.595, 13.443], [6.857, 3.421, 11.829], [1.955, 2.396, 14.392], [8.128, 10.468, 13.769], [5.643, 3.785, 10.83], [3.375, 6.66, 13.047], [7.5, 3.613, 15.83], [2.276, 9.72, 11.154], [10.305, 3.619, 23.646], [3.089, 9.06, 18.358], [10.269, 10.418, 16.213], [10.303, 10.309, 22.12], [5.054, 9.191, 21.833], [8.565, 5.152, 18.009], [4.936, 6.482, 19.424], [5.053, 6.469, 21.634], [5.054, 3.939, 21.824], [6.802, 3.62, 23.643], [6.721, 10.504, 19.921], [8.553, 9.194, 21.828], [5.074, 1.291, 19.572], [6.804, 5.058, 22.114], [10.306, 6.425, 23.586], [10.301, 1.176, 23.597], [5.098, 2.366, 17.675], [1.553, 9.189, 21.829], [8.498, 0.158, 18.016], [3.395, 2.533, 19.671], [1.553, 7.717, 23.218], [3.379, 10.509, 19.983], [3.365, 3.894, 18.122], [8.554, 3.944, 21.832], [1.644, 0.094, 18.124], [3.303, 7.53, 14.444], [10.289, 0.071, 19.91], [6.991, 9.306, 18.086], [5.061, 1.218, 21.636], [8.554, 6.471, 21.631], [3.301, 8.865, 23.648], [6.325, 8.255, 13.835], [3.326, 5.181, 19.959], [2.714, 9.241, 16.31], [6.965, 3.884, 17.937], [1.554, 2.47, 23.222], [8.421, 6.493, 19.478], [5.053, 7.718, 23.22], [8.648, 2.621, 17.764], [1.701, 2.591, 17.721], [10.306, 5.056, 22.114], [3.304, 6.422, 23.59], [1.558, 6.466, 21.632], [10.302, 8.866, 23.645], [3.304, 10.303, 22.12], [10.289, 9.576, 18.023], [6.803, 6.426, 23.589], [6.804, 8.867, 23.646], [8.555, 1.224, 21.637], [1.571, 1.53, 19.54], [1.556, 3.937, 21.828], [9.224, 2.168, 13.434], [3.305, 3.616, 23.645], [3.305, 5.055, 22.115], [8.553, 7.721, 23.216], [5.055, 2.472, 23.219], [3.306, 1.174, 23.589], [8.633, 1.544, 19.513], [1.55, 1.217, 21.639], [6.8, 5.315, 19.97], [6.816, 2.575, 19.553], [6.804, 10.309, 22.121], [10.375, 3.871, 17.463], [1.172, 8.064, 18.402], [4.887, 6.564, 12.503], [8.554, 2.471, 23.223], [3.91, 1.372, 15.639], [10.295, 5.813, 19.985], [6.808, 1.177, 23.597], [1.633, 5.109, 18.116], [5.176, 4.912, 18.052], [1.708, 6.514, 19.574], [3.068, 4.239, 16.104], [7.187, 7.813, 11.497], [10.354, 2.724, 15.853], [10.377, 2.684, 19.559], [6.463, 7.77, 19.251], [2.282, 6.19, 16.251], [6.552, 5.951, 15.188], [3.348, 7.832, 19.994], [10.108, 6.56, 14.832], [6.611, 0.691, 16.225], [8.826, 8.177, 18.409], [1.613, 1.04, 15.99], [2.755, 5.178, 13.344], [2.424, 1.202, 12.497], [8.624, 7.558, 14.766], [3.607, 3.072, 14.752], [0.183, 3.647, 13.789], [8.63, 8.632, 12.785], [0.939, 7.734, 15.131], [8.615, 1.372, 15.707]]}, "run_times": ["melt and quench of 2 cells with the learned potential PET-MAD, 64 runs (164 atoms): 2,341 to 5,345 s each on 4 vCPUs (AMD EPYC, Intel Xeon).", "r²SCAN relaxation, 128 runs (164 atoms): 129 to 1,800 s each on 16 vCPUs (AMD EPYC, Intel Xeon).", "HSE06 single point, 4 runs (164 atoms): 453 to 1,175 s each on 16 vCPUs (AMD EPYC, Intel Xeon)."]}